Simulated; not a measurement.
{"formula": "CuGa5", "space_group": "P2_1/m", "property": "plasma frequency and Fermi velocity", "method": {"name": "r²SCAN", "program": "The DFT code and BoltzTraP2 26.3.1", "known_error": "In our tests on 28 metals, its plasma frequencies missed the measured ones by 13% in the median and were mostly too high, most of all in the magnets Fe and FeSn, at 1.7 and 2.6 times the measured."}, "notes": ["BoltzTraP2 interpolated the bands from 2175 irreducible k-points. The sums over the Fermi surface are at 300 K, without spin–orbit coupling. The plasma frequency is Drude's, unscreened. All electrons are taken to have one mean free path λ, which isn't calculated. Correlations that make electrons heavier are left out."], "structure": {"cell": {"a": 3.967, "b": 12.48, "c": 4.654, "beta": 115.19}, "sites": [["Cu", "2e", 0.1413, 0.25, 0.287], ["Ga", "2e", 0.8517, 0.25, 0.7039], ["Ga", "4f", 0.2819, 0.0713, 0.5661], ["Ga", "4f", 0.428, 0.625, 0.8524]], "relaxed_in": "r²SCAN", "starting_structure": "a calculated one from the Alexandria database"}, "values": {"plasma_frequency_eV": 6.33, "rms_fermi_velocity_1e5_m_per_s": 9.49, "resistivity_times_mean_free_path_1e-16_ohm_m2": 12.3, "lowest_plasma_frequency_eV": 5.35, "highest_plasma_frequency_eV": 7.05, "resistivity_times_mean_free_path_along_best_axis_1e-16_ohm_m2": 10.1, "resistivity_times_mean_free_path_along_worst_axis_1e-16_ohm_m2": 16.3}, "ground_state": {"method": "r²SCAN", "program": "dft", "energy_above_hull_meV_per_atom": 71, "magnetic_order": "none"}, "notes_on_the_results": {"notes": ["The plasma frequency is 7.05 eV along b, 6.46 along a and 5.35 normal to the ab plane, with a root mean square of 6.33. On their own k-mesh, these sums have 0.30 states per eV and atom at the Fermi level.", "The resistivity times λ is 10.1 × 10⁻¹⁶ Ω m² along b, 11.9 along a and 16.3 normal to the ab plane, with a harmonic mean of 12.3.", "The remaining notes are on the crystal's structure and ground state.", "The crystal's structure is within 0.1 Å of space group Cmcm."]}, "run_times": {"this_property": ["r²SCAN single point with band energies, 8 runs (12 atoms, 270 k-points): from 13 s (bands at 124 k-points) to 59 s (bands at 1,088 k-points) on 16 vCPUs, summing to 4.5 min.", "BoltzTraP2, band interpolation and Boltzmann transport, 4 runs (12 atoms, 8 bands): from 11 s (124 irreducible k-points) to 44 s (2,175 irreducible k-points) on 4 vCPUs (AMD EPYC), summing to 82 s.", "Together these used 78 vCPU-minutes."]}}